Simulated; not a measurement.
{"formula": "Hf3GeO8", "space_group": "P-43m", "property": "pair of antisites", "of": {"defect": "Ge and Hf on each other's sites", "charge": 0}, "method": {"name": "r²SCAN supercell, relaxed in a fixed cell", "program": "dft", "known_error": "It wasn't checked against measurement; in our tests larger cells changed it by up to 0.52 eV, and may change it by more where the two atoms aren't neighbours or leave their sites."}, "notes": ["Two nearby atoms of unlike elements, from among Ge and Hf, were exchanged in a supercell of 96 atoms that repeats every 10.1 Å, and all atoms were relaxed in the fixed cell.", "Only the neutral defect was calculated, though in a crystal with a gap a charged one may cost less.", "The values leave out spin–orbit coupling.", "The remaining notes are on the crystal's structure and ground state.", "The gap in r²SCAN is typically 20 to 30% too narrow, by our tests."], "structure": {"cell": {"a": 5.036}, "sites": [["Hf", "3c", 0, 0.5, 0.5], ["Ge", "1a", 0, 0, 0], ["O", "4e", 0.2043, 0.2043, 0.2043], ["O", "4e", 0.6997, 0.6997, 0.6997]], "relaxed_in": "r²SCAN", "starting_structure": "a calculated one from the Alexandria database"}, "values": {"energy_to_exchange_two_nearby_atoms_eV": 2.25}, "ground_state": {"method": "r²SCAN", "program": "dft", "energy_above_hull_meV_per_atom": 13, "magnetic_order": "none"}, "notes_on_the_results": {"notes": ["The pair is Ge–Hf (3.56 Å), whose exchange takes 2.25 eV.", "The mean distance to the atoms that were nearest to each site goes from 1.78 to 1.98 Å with Hf on Ge's site (4 O) and from 2.08 to 1.82 Å with Ge on Hf's site (4 O). The distances that shorten by 0.4 Å or more, to under 3.6 Å, are 4 O–O from 3.63 to 3.12 Å.", "The crystal's gap in r²SCAN is 4.90 eV, and the swap leaves 2.0 empty states in it, about 4.6 eV above the valence band.", "A learned potential (PET-OMat) gave DFT its first guess, and found no other low minimum by pushing the atoms around this pair, leaving aside any in which it goes back."]}, "run_times": {"this_property": ["The learned potential PET-OMat, relaxations of a supercell with an antisite pair (96 atoms, 1 defect position): 52 s on 16 vCPUs (Intel Xeon).", "r²SCAN relaxation in a fixed cell, 2 runs (96 atoms, 2×2×2 k-mesh, 5 steps): 50 to 63 s each on 16 vCPUs (AMD EPYC).", "r²SCAN single point, 3 runs (96 atoms): from 64 s (2×2×2 k-mesh, spin-polarised) to 2.1 min (3×3×3 k-mesh) on 16 vCPUs (AMD EPYC), summing to 4.2 min.", "r²SCAN single point, 2 runs (12 atoms): 7 s (4×4×4 k-mesh) and 10 s (6×6×6 k-mesh) on 4 vCPUs (AMD EPYC).", "Together these used 1.9 vCPU-hours.", "Its runs, timed or not, include those on the perfect crystal."]}}